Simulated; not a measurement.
{"formula": "MgMn2O4", "space_group": "Cm", "property": "electric field gradients and quadrupole couplings", "method": {"name": "r²SCAN+U (U = 1.7 eV on Mn)", "program": "dft", "known_error": "In our tests on 74 crystals, none a known magnet or with a U, 83 quadrupole couplings lay typically 10% from the measured ones, but small ones can be far off, and in four salts with nearly degenerate d orbitals Fe's Mössbauer splittings were mostly 1.6 to 3 times too large."}, "notes": ["The gradients are for atoms at rest. Vzz is the tensor's principal value of largest size. A coupling is the size of eQVzz/h, for the isotope's tabulated quadrupole moment Q (Stone, IAEA, INDC(NDS)-0833, 2021). A site's number counts its element's sites in the structure's order.", "The gradients are those of the magnetic state, whose order, uneven filling of the orbitals or slight distortion can give a site a gradient or an asymmetry that the structure's symmetry forbids. Where it makes a site's atoms differ, the largest is given. An NQR line leaves out the hyperfine field of that order, which would split it.", "The remaining notes are on the crystal's structure and ground state.", "In our tests on oxides, the gap in r²SCAN with a U missed measured ones by 0.5 eV on average, and was about as often too wide as too narrow.", "r²SCAN+U can choose the wrong magnetic order, or give one to a crystal that really has none."], "caution": "Some of these results are doubtful; see the notes after them.", "structure": {"cell": {"a": 10.19, "b": 6.014, "c": 6.002, "beta": 125.16}, "sites": [["Mg", "2a", 0, 0, 0], ["Mg", "2a", 0.3756, 0, 0.6034], ["Mn", "2a", -0.0001, 0, 0.5021], ["Mn", "2a", 0.6223, 0, 0.3965], ["Mn", "4b", 0.2491, 0.2497, 0.0013], ["O", "2a", 0.2278, 0, 0.714], ["O", "2a", 0.2447, 0, 0.2005], ["O", "2a", 0.7564, 0, 0.8075], ["O", "2a", 0.773, 0, 0.2867], ["O", "4b", 0.0136, 0.2249, 0.7494], ["O", "4b", 0.4838, 0.2796, 0.2508]], "relaxed_in": "r²SCAN+U (U = 1.7 eV on Mn)", "starting_structure": "a calculated one from the Alexandria database"}, "values": {"sites": {"Mg1": {"Vzz_1e21_V_per_m2": -1.13, "asymmetry": 0.46, "isotope": "25Mg", "quadrupole_coupling_size_MHz": 5.45, "highest_NQR_line_MHz": 1.57}, "Mg2": {"Vzz_1e21_V_per_m2": -0.45, "asymmetry": 0.22, "isotope": "25Mg", "quadrupole_coupling_size_MHz": 2.16, "highest_NQR_line_MHz": 0.642}, "Mn1": {"Vzz_1e21_V_per_m2": -3.18, "asymmetry": 0.12, "Vzz_axis": "towards a neighbouring O", "isotope": "55Mn", "quadrupole_coupling_size_MHz": 25.3, "highest_NQR_line_MHz": 7.58}, "Mn2": {"Vzz_1e21_V_per_m2": -1.64, "asymmetry": 0.41, "Vzz_axis": "towards a neighbouring O", "isotope": "55Mn", "quadrupole_coupling_size_MHz": 13.1, "highest_NQR_line_MHz": 3.8}, "Mn3": {"Vzz_1e21_V_per_m2": -3.52, "asymmetry": 0.29, "Vzz_axis": "at 83° to its shortest bond (to O)", "isotope": "55Mn", "quadrupole_coupling_size_MHz": 28.0, "highest_NQR_line_MHz": 8.28}, "O1": {"Vzz_1e21_V_per_m2": 5.97, "asymmetry": 0.11, "isotope": "17O", "quadrupole_coupling_size_MHz": 3.7, "highest_NQR_line_MHz": 1.11}, "O2": {"Vzz_1e21_V_per_m2": -5.01, "asymmetry": 0.48, "isotope": "17O", "quadrupole_coupling_size_MHz": 3.1, "highest_NQR_line_MHz": 0.892}, "O3": {"Vzz_1e21_V_per_m2": -5.7, "asymmetry": 0.2, "isotope": "17O", "quadrupole_coupling_size_MHz": 3.53, "highest_NQR_line_MHz": 1.05}, "O4": {"Vzz_1e21_V_per_m2": 5.45, "asymmetry": 0.33, "isotope": "17O", "quadrupole_coupling_size_MHz": 3.37, "highest_NQR_line_MHz": 0.991}, "O5": {"Vzz_1e21_V_per_m2": -5.61, "asymmetry": 0.89, "isotope": "17O", "quadrupole_coupling_size_MHz": 3.47, "highest_NQR_line_MHz": 0.936}, "O6": {"Vzz_1e21_V_per_m2": -6.28, "asymmetry": 0.78, "isotope": "17O", "quadrupole_coupling_size_MHz": 3.89, "highest_NQR_line_MHz": 1.07}}}, "ground_state": {"method": "r²SCAN+U", "program": "dft", "energy_above_hull_meV_per_atom": 18, "magnetic_order": "antiferromagnetic"}, "notes_on_the_results": {"notes": ["By Löwdin's projections, Mn1's d orbitals hold 4.96 electrons, and dxy + dx²−y² − (dxz + dyz)/2 − dz² is −0.02, with z along the axis of Vzz; Mn2's d orbitals hold 5.22 electrons, and dxy + dx²−y² − (dxz + dyz)/2 − dz² is −0.04, with z along the axis of Vzz; Mn3's d orbitals hold 5.04 electrons, and dxy + dx²−y² − (dxz + dyz)/2 − dz² is −0.36, with z along the axis of Vzz. These counts move charge from anions to cations, so they compare only between sites with like neighbours, and to about 0.03 electron. A positive imbalance makes Vzz more positive, but uneven p orbitals, which aren't counted, often outweigh it.", "Where the asymmetry is near 1, Vzz's sign and axis say little.", "The remaining notes are on the crystal's structure and ground state.", "The crystal lies 18 meV per atom above another structure of this formula, a measured one (COD 1528844) in space group I4_1/amd.", "The electrons with a U may settle in several states, and this is the lowest that a search found in this cell."]}, "run_times": {"this_property": ["r²SCAN+U single point with electric field gradients (28 atoms, 120 k-points, spin-polarised): 70 s on 16 vCPUs (AMD EPYC).", "r²SCAN+U single point (28 atoms, 120 k-points, spin-polarised): 81 s on 16 vCPUs (AMD EPYC).", "Together these used 40 vCPU-minutes."]}}